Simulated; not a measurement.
{"material": "amorphous Al₀.₉Pr₀.₁O₁.₅ on 4H-SiC", "family": "amorphous insulators on GaN and silicon carbide", "design": {"channel": "4H-SiC", "host": "Al", "guest": "Pr", "share": 0.1, "nitrogen": 0}, "what": "one periodic stack of amorphous Al₀.₉Pr₀.₁O₁.₅ and 4H-SiC(0001), with two interfaces", "formula": "Al40Pr4C120H24O78Si120", "method": "Quenched from the melt with the learned potential PET-MAD, and partly relaxed in r²SCAN (our DFT code) with the channel's inner planes held. The barriers use this stack's line-up, HSE06 edges for the channel, and dielectric-dependent PBE0 edges for the vibrating glass. The channel is two mirrored halves, whose backs are capped with hydrogen and face each other across a gap.", "check_against_measurements": {"summary": "Barriers for holes were compared with 18 photoemission values from three groups, mostly of simple oxides on GaN. A change of insulator within one group's values was 0.63 eV off, against 1.03 eV for predicting no change, but among the metal oxides alone it was hardly better than predicting no change. Barriers for electrons failed the same check (1.6 eV off, no better than no change), and oxynitrides, the interface's own dipole and the other properties are unchecked.", "properties": {"barrier for holes": {"bar": "missed, with an error in a change of 0.63 eV, where 0.5 was allowed and predicting no change gives 1.03", "least_change_taken_as_resolved": "0.65 eV"}}, "failed": {"barrier for electrons": "an error in a change of 1.63 eV, against a bar of 0.50 and 1.60 for predicting no change"}}, "known_limit": "Against 12 measured cases on GaN and SiC, ten of this method's conduction edges were within about 0.8 eV, as often high as low. MgO's was about 3 eV too low, and that of an oxide of Al and Ti 1.5 eV too high. So a change in the barrier for electrons between insulators was no better than predicting none. Where our DFT code holds a lanthanide's 4f shell in the core, it uses pslibrary's PAW files with an added f projector. That projector was set by agreement with VASP, so a repeat in VASP isn't wholly independent.", "caveats": ["The learned potential treated Pr as La. DFT has Pr with its 4f shell in the core, so the edges leave out any 4f levels.", "By our own rule, a cell is partly crystallised if its cations' strongest Bragg peak is over half a perfect crystal's. Glassy ones have 0.15 to 0.4 of it, and some lie between.", "The hybrid's gaps of these glasses can miss those of real films by about 2 eV either way. Silica's is 9.9 eV against a measured 8.9 (Afanas'ev and Stesmans, 2000), and MgO's barriers on GaN are 2.3 eV for holes and 0.1 for electrons, against a measured 1.2 and 2.8 (Supardan and colleagues, 2019)."], "against_photoemission": "This very pair wasn't compared. In the check's Al₂O₃ on 4H-SiC, the insulator's conduction edge over the channel's valence edge is 0.82 eV below one group's measured value, and the barrier for holes is 0.71 eV above one group's measured value. This design may miss by another amount.", "quench_ps": 14.4, "partly_crystallised": false, "strongest_bragg_peak_of_the_cations": 0.287, "barriers_ev": {"electrons": 0.844, "holes": 3.008}, "r2scan_gap_at_one_k_point_ev": 2.937, "largest_force_left_ev_angstrom": 0.051, "structure_from_learned_potential": {"lattice_angstrom": [[9.228, 5.328, 0.0], [-9.228, 5.328, 0.0], [0.0, 0.0, 44.522]], "sites_fractional": [["Si", 0.9996, 0.5029, 0.616], ["Si", 0.1709, 0.8383, 0.6162], ["Si", 0.0057, 0.0102, 0.6153], ["Si", 0.1676, 0.3403, 0.6166], ["Si", 0.3373, 0.6746, 0.6165], ["Si", 0.3329, 0.1735, 0.6143], ["Si", 0.5023, 0.5083, 0.6161], ["Si", 0.6722, 0.8413, 0.6141], ["Si", 0.5055, 0.0049, 0.6129], ["Si", 0.6669, 0.3422, 0.619], ["Si", 0.8365, 0.6758, 0.6164], ["Si", 0.8366, 0.1761, 0.6131], ["C", 0.1679, 0.6703, 0.6022], ["C", 0.3364, 0.0042, 0.6017], ["C", 0.168, 0.1752, 0.6006], ["C", 0.334, 0.506, 0.6024], ["C", 0.5039, 0.837, 0.6005], ["C", 0.503, 0.3403, 0.6022], ["C", 0.6708, 0.674, 0.6015], ["C", 0.8367, 0.0075, 0.6008], ["C", 0.6686, 0.1758, 0.6016], ["C", 0.8337, 0.5061, 0.603], ["C", 0.0048, 0.8402, 0.6023], ["C", 0.0026, 0.3396, 0.6009], ["Si", 0.1666, 0.6669, 0.5594], ["Si", 0.3334, 0.0002, 0.5589], ["Si", 0.1667, 0.1686, 0.5588], ["Si", 0.333, 0.5007, 0.5595], ["Si", 0.5004, 0.8331, 0.5584], ["Si", 0.5011, 0.3348, 0.5595], ["Si", 0.6673, 0.6677, 0.559], ["Si", 0.8339, 0.0011, 0.5585], ["Si", 0.6668, 0.169, 0.5589], ["Si", 0.8328, 0.5008, 0.5598], ["Si", 0.0009, 0.8342, 0.5594], ["Si", 0.0009, 0.3345, 0.5587], ["C", 0.1667, 0.5, 0.545], ["C", 0.3333, 0.8333, 0.545], ["C", 0.1667, 1.0, 0.545], ["C", 0.3333, 0.3333, 0.545], ["C", 0.5, 0.6667, 0.545], ["C", 0.5, 0.1667, 0.545], ["C", 0.6667, 0.5, 0.545], ["C", 0.8333, 0.8333, 0.545], ["C", 0.6667, 1.0, 0.545], ["C", 0.8333, 0.3333, 0.545], ["C", 0.0, 0.6667, 0.545], ["C", 0.0, 0.1667, 0.545], ["Si", 0.1667, 0.5, 0.5024], ["Si", 0.3333, 0.8333, 0.5024], ["Si", 0.1667, 1.0, 0.5024], ["Si", 0.3333, 0.3333, 0.5024], ["Si", 0.5, 0.6667, 0.5024], ["Si", 0.5, 0.1667, 0.5024], ["Si", 0.6667, 0.5, 0.5024], ["Si", 0.8333, 0.8333, 0.5024], ["Si", 0.6667, 1.0, 0.5024], ["Si", 0.8333, 0.3333, 0.5024], ["Si", 0.0, 0.6667, 0.5024], ["Si", 0.0, 0.1667, 0.5024], ["C", 0.1667, 0.6667, 0.4883], ["C", 0.3333, 0.0, 0.4883], ["C", 0.1667, 0.1667, 0.4883], ["C", 0.3333, 0.5, 0.4883], ["C", 0.5, 0.8333, 0.4883], ["C", 0.5, 0.3333, 0.4883], ["C", 0.6667, 0.6667, 0.4883], ["C", 0.8333, 0.0, 0.4883], ["C", 0.6667, 0.1667, 0.4883], ["C", 0.8333, 0.5, 0.4883], ["C", 0.0, 0.8333, 0.4883], ["C", 0.0, 0.3333, 0.4883], ["Si", 0.1667, 0.6667, 0.4459], ["Si", 0.3333, 0.0, 0.4459], ["Si", 0.1667, 0.1667, 0.4459], ["Si", 0.3333, 0.5, 0.4459], ["Si", 0.5, 0.8333, 0.4459], ["Si", 0.5, 0.3333, 0.4459], ["Si", 0.6667, 0.6667, 0.4459], ["Si", 0.8333, 0.0, 0.4459], ["Si", 0.6667, 0.1667, 0.4459], ["Si", 0.8333, 0.5, 0.4459], ["Si", 0.0, 0.8333, 0.4459], ["Si", 0.0, 0.3333, 0.4459], ["C", 1.0, 0.5, 0.4318], ["C", 0.1667, 0.8333, 0.4318], ["C", 0.0, 0.0, 0.4318], ["C", 0.1667, 0.3333, 0.4318], ["C", 0.3333, 0.6667, 0.4318], ["C", 0.3333, 0.1667, 0.4318], ["C", 0.5, 0.5, 0.4318], ["C", 0.6667, 0.8333, 0.4318], ["C", 0.5, 1.0, 0.4318], ["C", 0.6667, 0.3333, 0.4318], ["C", 0.8333, 0.6667, 0.4318], ["C", 0.8333, 0.1667, 0.4318], ["Si", 1.0, 0.5, 0.3893], ["Si", 0.1667, 0.8333, 0.3893], ["Si", 0.0, 0.0, 0.3893], ["Si", 0.1667, 0.3333, 0.3893], ["Si", 0.3333, 0.6667, 0.3893], ["Si", 0.3333, 0.1667, 0.3893], ["Si", 0.5, 0.5, 0.3893], ["Si", 0.6667, 0.8333, 0.3893], ["Si", 0.5, 1.0, 0.3893], ["Si", 0.6667, 0.3333, 0.3893], ["Si", 0.8333, 0.6667, 0.3893], ["Si", 0.8333, 0.1667, 0.3893], ["C", 0.1667, 0.6667, 0.3751], ["C", 0.3333, 0.0, 0.3751], ["C", 0.1667, 0.1667, 0.3751], ["C", 0.3333, 0.5, 0.3751], ["C", 0.5, 0.8333, 0.3751], ["C", 0.5, 0.3333, 0.3751], ["C", 0.6667, 0.6667, 0.3751], ["C", 0.8333, 0.0, 0.3751], ["C", 0.6667, 0.1667, 0.3751], ["C", 0.8333, 0.5, 0.3751], ["C", 0.0, 0.8333, 0.3751], ["C", 0.0, 0.3333, 0.3751], ["H", 0.1667, 0.6667, 0.3511], ["H", 0.3333, 0.0, 0.3511], ["H", 0.1667, 0.1667, 0.3511], ["H", 0.3333, 0.5, 0.3511], ["H", 0.5, 0.8333, 0.3511], ["H", 0.5, 0.3333, 0.3511], ["H", 0.6667, 0.6667, 0.3511], ["H", 0.8333, 0.0, 0.3511], ["H", 0.6667, 0.1667, 0.3511], ["H", 0.8333, 0.5, 0.3511], ["H", 0.0, 0.8333, 0.3511], ["H", 0.0, 0.3333, 0.3511], ["Si", 0.9958, 0.4968, 0.9984], ["Si", 0.1686, 0.8306, 0.9994], ["Si", 0.0032, 0.0019, 0.9997], ["Si", 0.1625, 0.3314, 0.0006], ["Si", 0.333, 0.6618, 0.0015], ["Si", 0.3328, 0.1736, 0.9993], ["Si", 0.5036, 0.4996, 0.9996], ["Si", 0.6647, 0.8316, 0.0009], ["Si", 0.4922, 0.9955, 0.0013], ["Si", 0.6661, 0.3311, 0.0002], ["Si", 0.835, 0.6684, 0.9979], ["Si", 0.8258, 0.16, 0.0008], ["C", 0.1647, 0.6612, 0.0139], ["C", 0.3307, 0.003, 0.0138], ["C", 0.1656, 0.1683, 0.0146], ["C", 0.3331, 0.4955, 0.014], ["C", 0.4975, 0.8308, 0.015], ["C", 0.5017, 0.3345, 0.0142], ["C", 0.6676, 0.6669, 0.0135], ["C", 0.8323, 0.9974, 0.0139], ["C", 0.6622, 0.1621, 0.0144], ["C", 0.8329, 0.5007, 0.0132], ["C", 0.0012, 0.8331, 0.013], ["C", 0.9942, 0.3295, 0.0136], ["Si", 0.1658, 0.6654, 0.0563], ["Si", 0.3327, 0.0009, 0.0563], ["Si", 0.1666, 0.1669, 0.0567], ["Si", 0.3333, 0.4988, 0.0566], ["Si", 0.4995, 0.8329, 0.057], ["Si", 0.5003, 0.3337, 0.0565], ["Si", 0.6671, 0.6665, 0.0563], ["Si", 0.8333, 0.9995, 0.0566], ["Si", 0.6659, 0.1659, 0.0568], ["Si", 0.8337, 0.5008, 0.0559], ["Si", 0.0002, 0.8331, 0.0559], ["Si", 0.9988, 0.3328, 0.0564], ["C", 0.1667, 0.5, 0.0706], ["C", 0.3333, 0.8333, 0.0706], ["C", 0.1667, 1.0, 0.0706], ["C", 0.3333, 0.3333, 0.0706], ["C", 0.5, 0.6667, 0.0706], ["C", 0.5, 0.1667, 0.0706], ["C", 0.6667, 0.5, 0.0706], ["C", 0.8333, 0.8333, 0.0706], ["C", 0.6667, 1.0, 0.0706], ["C", 0.8333, 0.3333, 0.0706], ["C", 0.0, 0.6667, 0.0706], ["C", 0.0, 0.1667, 0.0706], ["Si", 0.1667, 0.5, 0.1131], ["Si", 0.3333, 0.8333, 0.1131], ["Si", 0.1667, 1.0, 0.1131], ["Si", 0.3333, 0.3333, 0.1131], ["Si", 0.5, 0.6667, 0.1131], ["Si", 0.5, 0.1667, 0.1131], ["Si", 0.6667, 0.5, 0.1131], ["Si", 0.8333, 0.8333, 0.1131], ["Si", 0.6667, 1.0, 0.1131], ["Si", 0.8333, 0.3333, 0.1131], ["Si", 0.0, 0.6667, 0.1131], ["Si", 0.0, 0.1667, 0.1131], ["C", 0.1667, 0.6667, 0.1273], ["C", 0.3333, 0.0, 0.1273], ["C", 0.1667, 0.1667, 0.1273], ["C", 0.3333, 0.5, 0.1273], ["C", 0.5, 0.8333, 0.1273], ["C", 0.5, 0.3333, 0.1273], ["C", 0.6667, 0.6667, 0.1273], ["C", 0.8333, 0.0, 0.1273], ["C", 0.6667, 0.1667, 0.1273], ["C", 0.8333, 0.5, 0.1273], ["C", 0.0, 0.8333, 0.1273], ["C", 0.0, 0.3333, 0.1273], ["Si", 0.1667, 0.6667, 0.1697], ["Si", 0.3333, 0.0, 0.1697], ["Si", 0.1667, 0.1667, 0.1697], ["Si", 0.3333, 0.5, 0.1697], ["Si", 0.5, 0.8333, 0.1697], ["Si", 0.5, 0.3333, 0.1697], ["Si", 0.6667, 0.6667, 0.1697], ["Si", 0.8333, 0.0, 0.1697], ["Si", 0.6667, 0.1667, 0.1697], ["Si", 0.8333, 0.5, 0.1697], ["Si", 0.0, 0.8333, 0.1697], ["Si", 0.0, 0.3333, 0.1697], ["C", 1.0, 0.5, 0.1837], ["C", 0.1667, 0.8333, 0.1837], ["C", 0.0, 0.0, 0.1837], ["C", 0.1667, 0.3333, 0.1837], ["C", 0.3333, 0.6667, 0.1837], ["C", 0.3333, 0.1667, 0.1837], ["C", 0.5, 0.5, 0.1837], ["C", 0.6667, 0.8333, 0.1837], ["C", 0.5, 1.0, 0.1837], ["C", 0.6667, 0.3333, 0.1837], ["C", 0.8333, 0.6667, 0.1837], ["C", 0.8333, 0.1667, 0.1837], ["Si", 1.0, 0.5, 0.2262], ["Si", 0.1667, 0.8333, 0.2262], ["Si", 0.0, 0.0, 0.2262], ["Si", 0.1667, 0.3333, 0.2262], ["Si", 0.3333, 0.6667, 0.2262], ["Si", 0.3333, 0.1667, 0.2262], ["Si", 0.5, 0.5, 0.2262], ["Si", 0.6667, 0.8333, 0.2262], ["Si", 0.5, 1.0, 0.2262], ["Si", 0.6667, 0.3333, 0.2262], ["Si", 0.8333, 0.6667, 0.2262], ["Si", 0.8333, 0.1667, 0.2262], ["C", 0.1667, 0.6667, 0.2404], ["C", 0.3333, 0.0, 0.2404], ["C", 0.1667, 0.1667, 0.2404], ["C", 0.3333, 0.5, 0.2404], ["C", 0.5, 0.8333, 0.2404], ["C", 0.5, 0.3333, 0.2404], ["C", 0.6667, 0.6667, 0.2404], ["C", 0.8333, 0.0, 0.2404], ["C", 0.6667, 0.1667, 0.2404], ["C", 0.8333, 0.5, 0.2404], ["C", 0.0, 0.8333, 0.2404], ["C", 0.0, 0.3333, 0.2404], ["H", 0.1667, 0.6667, 0.2644], ["H", 0.3333, 0.0, 0.2644], ["H", 0.1667, 0.1667, 0.2644], ["H", 0.3333, 0.5, 0.2644], ["H", 0.5, 0.8333, 0.2644], ["H", 0.5, 0.3333, 0.2644], ["H", 0.6667, 0.6667, 0.2644], ["H", 0.8333, 0.0, 0.2644], ["H", 0.6667, 0.1667, 0.2644], ["H", 0.8333, 0.5, 0.2644], ["H", 0.0, 0.8333, 0.2644], ["H", 0.0, 0.3333, 0.2644], ["Al", 0.6559, 0.2698, 0.9281], ["Al", 0.1079, 0.8186, 0.8916], ["O", 0.3446, 0.2119, 0.7679], ["O", 0.8892, 0.8851, 0.7026], ["Al", 0.7968, 0.343, 0.8686], ["Al", 0.6872, 0.0224, 0.6673], ["O", 0.6416, 0.8962, 0.8638], ["O", 0.4387, 0.05, 0.8682], ["O", 0.4923, 0.8189, 0.921], ["Al", 0.0854, 0.4315, 0.742], ["O", 0.0643, 0.3938, 0.9152], ["Al", 0.3941, 0.3416, 0.9355], ["O", 0.4946, 0.691, 0.8079], ["O", 0.0008, 0.8895, 0.9104], ["O", 0.2315, 0.5101, 0.8399], ["O", 0.2029, 0.3644, 0.7416], ["O", 0.5027, 0.2755, 0.9148], ["O", 0.3445, 0.6538, 0.9643], ["Al", 0.0171, 0.0564, 0.6889], ["O", 0.367, 0.4915, 0.92], ["Al", 0.7676, 0.0265, 0.8357], ["O", 0.5457, 0.5064, 0.7543], ["O", 0.0138, 0.0222, 0.9638], ["O", 0.9539, 0.8281, 0.8046], ["O", 0.9047, 0.3197, 0.7575], ["O", 0.4624, 0.344, 0.6988], ["O", 0.977, 0.433, 0.8579], ["O", 0.3972, 0.0441, 0.692], ["O", 0.7697, 0.7902, 0.76], ["Al", 0.3163, 0.8197, 0.9383], ["O", 0.0056, 0.0186, 0.6512], ["O", 0.8375, 0.6912, 0.6534], ["O", 0.9896, 0.4843, 0.6527], ["O", 0.6666, 0.3835, 0.8597], ["O", 0.6827, 0.7077, 0.9128], ["Al", 0.288, 0.9362, 0.8438], ["O", 0.6663, 0.3212, 0.9644], ["O", 0.6319, 0.0971, 0.9154], ["O", 0.1924, 0.6494, 0.9208], ["O", 0.9541, 0.6498, 0.905], ["Al", 0.3617, 0.11, 0.8996], ["O", 0.2407, 0.1829, 0.9078], ["Pr", 0.0199, 0.6673, 0.6925], ["Al", 0.5258, 0.6695, 0.9373], ["O", 0.4354, 0.9962, 0.7499], ["O", 0.7709, 0.5646, 0.7095], ["Al", 0.626, 0.9717, 0.9436], ["O", 0.7398, 0.159, 0.8561], ["O", 0.6532, 0.8335, 0.9634], ["Pr", 0.373, 0.5214, 0.6915], ["O", 0.0293, 0.0627, 0.7597], ["Al", 0.6433, 0.3951, 0.6928], ["Al", 0.2003, 0.2004, 0.746], ["Al", 0.4034, 0.5471, 0.83], ["O", 0.5201, 0.9903, 0.6501], ["O", 0.5252, 0.8056, 0.7511], ["Al", 0.0716, 0.0567, 0.9268], ["O", 0.6791, 0.5345, 0.8093], ["O", 0.5095, 0.5292, 0.6518], ["O", 0.953, 0.1751, 0.6989], ["O", 0.9649, 0.1284, 0.9134], ["Al", 0.6822, 0.6386, 0.7335], ["O", 0.5104, 0.5074, 0.9622], ["O", 0.9492, 0.0684, 0.8419], ["Al", 0.3405, 0.1702, 0.6867], ["O", 0.8323, 0.1812, 0.6509], ["O", 0.2746, 0.9307, 0.9126], ["Al", 0.3534, 0.8658, 0.6717], ["Pr", 0.813, 0.0589, 0.7437], ["O", 0.8361, 0.6744, 0.9616], ["O", 0.5254, 0.5741, 0.8609], ["O", 0.1407, 0.9562, 0.8585], ["O", 0.6675, 0.3468, 0.6559], ["O", 0.1968, 0.758, 0.8606], ["Al", 0.9959, 0.3316, 0.674], ["Al", 0.9728, 0.9143, 0.841], ["O", 0.8637, 0.5471, 0.7687], ["Al", 0.5355, 0.0927, 0.7176], ["Al", 0.8617, 0.6309, 0.8059], ["Al", 0.421, 0.1023, 0.779], ["O", 0.3321, 0.2037, 0.9637], ["O", 0.1482, 0.3387, 0.9628], ["Al", 0.0599, 0.6633, 0.7713], ["O", 0.7263, 0.9749, 0.798], ["O", 0.1538, 0.3488, 0.6538], ["Al", 0.7544, 0.7662, 0.6769], ["O", 0.1874, 0.822, 0.9642], ["O", 0.1854, 0.1263, 0.7082], ["Al", 0.3635, 0.7972, 0.7431], ["O", 0.0521, 0.4627, 0.7048], ["O", 0.4843, 0.9767, 0.9643], ["O", 0.1883, 0.6249, 0.7568], ["O", 0.3481, 0.7003, 0.6531], ["Al", 0.2267, 0.5138, 0.9369], ["O", 0.4173, 0.3876, 0.8195], ["O", 0.6103, 0.686, 0.7026], ["Al", 0.9944, 0.5226, 0.9216], ["Al", 0.5843, 0.463, 0.8428], ["Al", 0.966, 0.8797, 0.7659], ["Al", 0.6658, 0.744, 0.874], ["Al", 0.6168, 0.7957, 0.7824], ["O", 0.8173, 0.3706, 0.9088], ["Al", 0.7589, 0.3597, 0.758], ["O", 0.0349, 0.6318, 0.8111], ["O", 0.6917, 0.8651, 0.6526], ["O", 0.3133, 0.1698, 0.6495], ["Al", 0.855, 0.7251, 0.9242], ["Pr", 0.0986, 0.2862, 0.8715], ["O", 0.3372, 0.9806, 0.8075], ["Al", 0.5882, 0.0222, 0.8788], ["O", 0.8104, 0.1437, 0.9626], ["O", 0.1863, 0.8357, 0.6537], ["O", 0.6439, 0.0239, 0.7043], ["O", 0.9902, 0.4787, 0.9617], ["Al", 0.1186, 0.5888, 0.8421], ["O", 0.0665, 0.8052, 0.7503], ["O", 0.3026, 0.7689, 0.7059], ["O", 0.8224, 0.7683, 0.8567], ["Al", 0.507, 0.3892, 0.7837], ["O", 0.6647, 0.281, 0.7221], ["O", 0.5972, 0.2725, 0.7812], ["Al", 0.9739, 0.2483, 0.9413]]}, "structure_after_r2scan": {"lattice_angstrom": [[9.228, 5.328, 0.0], [-9.228, 5.328, 0.0], [0.0, 0.0, 44.522]], "sites_fractional": [["Si", 0.9983, 0.4992, 0.616], ["Si", 0.1693, 0.8343, 0.6164], ["Si", 0.0046, 0.0063, 0.6153], ["Si", 0.1667, 0.3367, 0.6164], ["Si", 0.3361, 0.6706, 0.6162], ["Si", 0.3321, 0.1699, 0.6145], ["Si", 0.5013, 0.5045, 0.6159], ["Si", 0.6704, 0.8371, 0.6139], ["Si", 0.5039, 0.0012, 0.6132], ["Si", 0.6655, 0.3378, 0.6188], ["Si", 0.8355, 0.6723, 0.6167], ["Si", 0.835, 0.172, 0.6132], ["C", 0.1666, 0.6669, 0.6022], ["C", 0.3353, 0.0012, 0.6018], ["C", 0.1673, 0.1719, 0.6007], ["C", 0.3332, 0.5026, 0.6022], ["C", 0.5026, 0.8341, 0.6004], ["C", 0.5017, 0.3367, 0.6021], ["C", 0.6698, 0.6707, 0.6015], ["C", 0.8356, 0.0041, 0.6009], ["C", 0.6674, 0.1721, 0.6017], ["C", 0.8328, 0.5031, 0.6031], ["C", 0.0036, 0.8369, 0.6024], ["C", 0.0013, 0.3361, 0.601], ["Si", 0.1663, 0.6663, 0.5595], ["Si", 0.3333, 0.9997, 0.5591], ["Si", 0.1666, 0.1681, 0.5589], ["Si", 0.3328, 0.5, 0.5595], ["Si", 0.5002, 0.8326, 0.5585], ["Si", 0.5008, 0.3342, 0.5596], ["Si", 0.6673, 0.6672, 0.5591], ["Si", 0.8338, 0.0006, 0.5586], ["Si", 0.6665, 0.1683, 0.559], ["Si", 0.8327, 0.5005, 0.5599], ["Si", 0.0009, 0.8336, 0.5595], ["Si", 0.0006, 0.3339, 0.5587], ["C", 0.1667, 0.5, 0.545], ["C", 0.3333, 0.8333, 0.545], ["C", 0.1667, 1.0, 0.545], ["C", 0.3333, 0.3333, 0.545], ["C", 0.5, 0.6667, 0.545], ["C", 0.5, 0.1667, 0.545], ["C", 0.6667, 0.5, 0.545], ["C", 0.8333, 0.8333, 0.545], ["C", 0.6667, 1.0, 0.545], ["C", 0.8333, 0.3333, 0.545], ["C", 0.0, 0.6667, 0.545], ["C", 0.0, 0.1667, 0.545], ["Si", 0.1667, 0.5, 0.5024], ["Si", 0.3333, 0.8333, 0.5024], ["Si", 0.1667, 1.0, 0.5024], ["Si", 0.3333, 0.3333, 0.5024], ["Si", 0.5, 0.6667, 0.5024], ["Si", 0.5, 0.1667, 0.5024], ["Si", 0.6667, 0.5, 0.5024], ["Si", 0.8333, 0.8333, 0.5024], ["Si", 0.6667, 1.0, 0.5024], ["Si", 0.8333, 0.3333, 0.5024], ["Si", 0.0, 0.6667, 0.5024], ["Si", 0.0, 0.1667, 0.5024], ["C", 0.1667, 0.6667, 0.4883], ["C", 0.3333, 0.0, 0.4883], ["C", 0.1667, 0.1667, 0.4883], ["C", 0.3333, 0.5, 0.4883], ["C", 0.5, 0.8333, 0.4883], ["C", 0.5, 0.3333, 0.4883], ["C", 0.6667, 0.6667, 0.4883], ["C", 0.8333, 0.0, 0.4883], ["C", 0.6667, 0.1667, 0.4883], ["C", 0.8333, 0.5, 0.4883], ["C", 0.0, 0.8333, 0.4883], ["C", 0.0, 0.3333, 0.4883], ["Si", 0.1667, 0.6667, 0.4459], ["Si", 0.3333, 0.0, 0.4459], ["Si", 0.1667, 0.1667, 0.4459], ["Si", 0.3333, 0.5, 0.4459], ["Si", 0.5, 0.8333, 0.4459], ["Si", 0.5, 0.3333, 0.4459], ["Si", 0.6667, 0.6667, 0.4459], ["Si", 0.8333, 0.0, 0.4459], ["Si", 0.6667, 0.1667, 0.4459], ["Si", 0.8333, 0.5, 0.4459], ["Si", 0.0, 0.8333, 0.4459], ["Si", 0.0, 0.3333, 0.4459], ["C", 1.0, 0.5, 0.4318], ["C", 0.1667, 0.8333, 0.4318], ["C", 0.0, 0.0, 0.4318], ["C", 0.1667, 0.3333, 0.4318], ["C", 0.3333, 0.6667, 0.4318], ["C", 0.3333, 0.1667, 0.4318], ["C", 0.5, 0.5, 0.4318], ["C", 0.6667, 0.8333, 0.4318], ["C", 0.5, 1.0, 0.4318], ["C", 0.6667, 0.3333, 0.4318], ["C", 0.8333, 0.6667, 0.4318], ["C", 0.8333, 0.1667, 0.4318], ["Si", 1.0, 0.5, 0.3893], ["Si", 0.1667, 0.8333, 0.3893], ["Si", 0.0, 0.0, 0.3893], ["Si", 0.1667, 0.3333, 0.3893], ["Si", 0.3333, 0.6667, 0.3893], ["Si", 0.3333, 0.1667, 0.3893], ["Si", 0.5, 0.5, 0.3893], ["Si", 0.6667, 0.8333, 0.3893], ["Si", 0.5, 1.0, 0.3893], ["Si", 0.6667, 0.3333, 0.3893], ["Si", 0.8333, 0.6667, 0.3893], ["Si", 0.8333, 0.1667, 0.3893], ["C", 0.1667, 0.6667, 0.3751], ["C", 0.3333, 0.0, 0.3751], ["C", 0.1667, 0.1667, 0.3751], ["C", 0.3333, 0.5, 0.3751], ["C", 0.5, 0.8333, 0.3751], ["C", 0.5, 0.3333, 0.3751], ["C", 0.6667, 0.6667, 0.3751], ["C", 0.8333, 0.0, 0.3751], ["C", 0.6667, 0.1667, 0.3751], ["C", 0.8333, 0.5, 0.3751], ["C", 0.0, 0.8333, 0.3751], ["C", 0.0, 0.3333, 0.3751], ["H", 0.1667, 0.6667, 0.3511], ["H", 0.3333, 0.0, 0.3511], ["H", 0.1667, 0.1667, 0.3511], ["H", 0.3333, 0.5, 0.3511], ["H", 0.5, 0.8333, 0.3511], ["H", 0.5, 0.3333, 0.3511], ["H", 0.6667, 0.6667, 0.3511], ["H", 0.8333, 0.0, 0.3511], ["H", 0.6667, 0.1667, 0.3511], ["H", 0.8333, 0.5, 0.3511], ["H", 0.0, 0.8333, 0.3511], ["H", 0.0, 0.3333, 0.3511], ["Si", 0.9952, 0.4947, 0.9985], ["Si", 0.1676, 0.8283, 0.9996], ["Si", 0.003, 0.9998, 0.9996], ["Si", 0.1622, 0.3296, 0.0008], ["Si", 0.3335, 0.6608, 0.001], ["Si", 0.3319, 0.1714, 0.9993], ["Si", 0.5031, 0.4972, 0.9999], ["Si", 0.6641, 0.8292, 0.0008], ["Si", 0.4916, 0.9932, 0.0012], ["Si", 0.6653, 0.3291, 0.9999], ["Si", 0.8343, 0.6661, 0.9982], ["Si", 0.826, 0.1585, 0.001], ["C", 0.1649, 0.6594, 0.0138], ["C", 0.3302, 0.0011, 0.0136], ["C", 0.1651, 0.1663, 0.0147], ["C", 0.3329, 0.4945, 0.0138], ["C", 0.4975, 0.8292, 0.0149], ["C", 0.5011, 0.3322, 0.0142], ["C", 0.667, 0.6651, 0.0136], ["C", 0.832, 0.9954, 0.0138], ["C", 0.6618, 0.1605, 0.0142], ["C", 0.832, 0.4985, 0.0131], ["C", 0.0007, 0.8313, 0.0131], ["C", 0.9942, 0.328, 0.0137], ["Si", 0.1659, 0.6649, 0.0562], ["Si", 0.3326, 0.0007, 0.0562], ["Si", 0.1665, 0.1666, 0.0566], ["Si", 0.3332, 0.4986, 0.0565], ["Si", 0.4994, 0.8324, 0.0569], ["Si", 0.5002, 0.3333, 0.0564], ["Si", 0.667, 0.6663, 0.0563], ["Si", 0.8332, 0.999, 0.0565], ["Si", 0.6656, 0.1656, 0.0566], ["Si", 0.8334, 0.5002, 0.0559], ["Si", 0.0002, 0.8329, 0.0558], ["Si", 0.9986, 0.3323, 0.0564], ["C", 0.1667, 0.5, 0.0706], ["C", 0.3333, 0.8333, 0.0706], ["C", 0.1667, 1.0, 0.0706], ["C", 0.3333, 0.3333, 0.0706], ["C", 0.5, 0.6667, 0.0706], ["C", 0.5, 0.1667, 0.0706], ["C", 0.6667, 0.5, 0.0706], ["C", 0.8333, 0.8333, 0.0706], ["C", 0.6667, 1.0, 0.0706], ["C", 0.8333, 0.3333, 0.0706], ["C", 0.0, 0.6667, 0.0706], ["C", 0.0, 0.1667, 0.0706], ["Si", 0.1667, 0.5, 0.1131], ["Si", 0.3333, 0.8333, 0.1131], ["Si", 0.1667, 1.0, 0.1131], ["Si", 0.3333, 0.3333, 0.1131], ["Si", 0.5, 0.6667, 0.1131], ["Si", 0.5, 0.1667, 0.1131], ["Si", 0.6667, 0.5, 0.1131], ["Si", 0.8333, 0.8333, 0.1131], ["Si", 0.6667, 1.0, 0.1131], ["Si", 0.8333, 0.3333, 0.1131], ["Si", 0.0, 0.6667, 0.1131], ["Si", 0.0, 0.1667, 0.1131], ["C", 0.1667, 0.6667, 0.1273], ["C", 0.3333, 0.0, 0.1273], ["C", 0.1667, 0.1667, 0.1273], ["C", 0.3333, 0.5, 0.1273], ["C", 0.5, 0.8333, 0.1273], ["C", 0.5, 0.3333, 0.1273], ["C", 0.6667, 0.6667, 0.1273], ["C", 0.8333, 0.0, 0.1273], ["C", 0.6667, 0.1667, 0.1273], ["C", 0.8333, 0.5, 0.1273], ["C", 0.0, 0.8333, 0.1273], ["C", 0.0, 0.3333, 0.1273], ["Si", 0.1667, 0.6667, 0.1697], ["Si", 0.3333, 0.0, 0.1697], ["Si", 0.1667, 0.1667, 0.1697], ["Si", 0.3333, 0.5, 0.1697], ["Si", 0.5, 0.8333, 0.1697], ["Si", 0.5, 0.3333, 0.1697], ["Si", 0.6667, 0.6667, 0.1697], ["Si", 0.8333, 0.0, 0.1697], ["Si", 0.6667, 0.1667, 0.1697], ["Si", 0.8333, 0.5, 0.1697], ["Si", 0.0, 0.8333, 0.1697], ["Si", 0.0, 0.3333, 0.1697], ["C", 1.0, 0.5, 0.1837], ["C", 0.1667, 0.8333, 0.1837], ["C", 0.0, 0.0, 0.1837], ["C", 0.1667, 0.3333, 0.1837], ["C", 0.3333, 0.6667, 0.1837], ["C", 0.3333, 0.1667, 0.1837], ["C", 0.5, 0.5, 0.1837], ["C", 0.6667, 0.8333, 0.1837], ["C", 0.5, 1.0, 0.1837], ["C", 0.6667, 0.3333, 0.1837], ["C", 0.8333, 0.6667, 0.1837], ["C", 0.8333, 0.1667, 0.1837], ["Si", 1.0, 0.5, 0.2262], ["Si", 0.1667, 0.8333, 0.2262], ["Si", 0.0, 0.0, 0.2262], ["Si", 0.1667, 0.3333, 0.2262], ["Si", 0.3333, 0.6667, 0.2262], ["Si", 0.3333, 0.1667, 0.2262], ["Si", 0.5, 0.5, 0.2262], ["Si", 0.6667, 0.8333, 0.2262], ["Si", 0.5, 1.0, 0.2262], ["Si", 0.6667, 0.3333, 0.2262], ["Si", 0.8333, 0.6667, 0.2262], ["Si", 0.8333, 0.1667, 0.2262], ["C", 0.1667, 0.6667, 0.2404], ["C", 0.3333, 0.0, 0.2404], ["C", 0.1667, 0.1667, 0.2404], ["C", 0.3333, 0.5, 0.2404], ["C", 0.5, 0.8333, 0.2404], ["C", 0.5, 0.3333, 0.2404], ["C", 0.6667, 0.6667, 0.2404], ["C", 0.8333, 0.0, 0.2404], ["C", 0.6667, 0.1667, 0.2404], ["C", 0.8333, 0.5, 0.2404], ["C", 0.0, 0.8333, 0.2404], ["C", 0.0, 0.3333, 0.2404], ["H", 0.1667, 0.6667, 0.2644], ["H", 0.3333, 0.0, 0.2644], ["H", 0.1667, 0.1667, 0.2644], ["H", 0.3333, 0.5, 0.2644], ["H", 0.5, 0.8333, 0.2644], ["H", 0.5, 0.3333, 0.2644], ["H", 0.6667, 0.6667, 0.2644], ["H", 0.8333, 0.0, 0.2644], ["H", 0.6667, 0.1667, 0.2644], ["H", 0.8333, 0.5, 0.2644], ["H", 0.0, 0.8333, 0.2644], ["H", 0.0, 0.3333, 0.2644], ["Al", 0.6545, 0.2637, 0.928], ["Al", 0.1039, 0.8038, 0.8917], ["O", 0.3401, 0.1899, 0.7678], ["O", 0.874, 0.8825, 0.7026], ["Al", 0.7858, 0.311, 0.8691], ["Al", 0.6849, 0.0147, 0.6673], ["O", 0.6327, 0.8636, 0.8633], ["O", 0.4341, 0.0217, 0.8691], ["O", 0.4989, 0.8251, 0.9182], ["Al", 0.0771, 0.4062, 0.7413], ["O", 0.0629, 0.3836, 0.915], ["Al", 0.3951, 0.3357, 0.9353], ["O", 0.49, 0.6599, 0.808], ["O", 0.9967, 0.8777, 0.9102], ["O", 0.2253, 0.4839, 0.841], ["O", 0.2008, 0.3461, 0.7404], ["O", 0.4984, 0.2644, 0.9147], ["O", 0.3478, 0.6545, 0.9633], ["Al", 0.0123, 0.0485, 0.6886], ["O", 0.3692, 0.4867, 0.9203], ["Al", 0.7565, 0.9978, 0.8361], ["O", 0.5464, 0.4867, 0.7556], ["O", 0.0143, 0.0197, 0.9637], ["O", 0.9481, 0.8023, 0.8042], ["O", 0.8967, 0.2909, 0.7566], ["O", 0.4581, 0.3329, 0.6988], ["O", 0.965, 0.4058, 0.8566], ["O", 0.3928, 0.0312, 0.6925], ["O", 0.7656, 0.7711, 0.7596], ["Al", 0.312, 0.8124, 0.9389], ["O", 0.005, 0.0126, 0.6511], ["O", 0.8361, 0.6862, 0.6539], ["O", 0.9882, 0.4781, 0.6528], ["O", 0.6485, 0.3409, 0.8602], ["O", 0.6796, 0.6927, 0.9128], ["Al", 0.2842, 0.9117, 0.8442], ["O", 0.6638, 0.3174, 0.964], ["O", 0.6323, 0.0927, 0.9158], ["O", 0.1909, 0.6412, 0.921], ["O", 0.9503, 0.6374, 0.9055], ["Al", 0.3611, 0.0976, 0.8988], ["O", 0.2366, 0.1694, 0.9063], ["Pr", 0.0179, 0.6532, 0.6919], ["Al", 0.5271, 0.6623, 0.9376], ["O", 0.4314, 0.9754, 0.7499], ["O", 0.7697, 0.5505, 0.7095], ["Al", 0.6277, 0.971, 0.9441], ["O", 0.7363, 0.1272, 0.8589], ["O", 0.65, 0.8287, 0.963], ["Pr", 0.3652, 0.5075, 0.6904], ["O", 0.0267, 0.0411, 0.7596], ["Al", 0.6394, 0.3819, 0.6929], ["Al", 0.1968, 0.1812, 0.7459], ["Al", 0.3969, 0.5183, 0.8307], ["O", 0.5179, 0.9841, 0.6503], ["O", 0.5196, 0.7842, 0.7513], ["Al", 0.0702, 0.0453, 0.9265], ["O", 0.6766, 0.5038, 0.8106], ["O", 0.5092, 0.5238, 0.6516], ["O", 0.9524, 0.169, 0.6991], ["O", 0.9608, 0.1158, 0.9138], ["Al", 0.6756, 0.6175, 0.7336], ["O", 0.5116, 0.5038, 0.9625], ["O", 0.9396, 0.0398, 0.8418], ["Al", 0.3372, 0.1581, 0.6867], ["O", 0.8302, 0.1746, 0.6511], ["O", 0.2689, 0.9199, 0.9129], ["Al", 0.3502, 0.8546, 0.6718], ["Pr", 0.805, 0.0268, 0.743], ["O", 0.835, 0.6711, 0.9619], ["O", 0.5213, 0.5451, 0.8613], ["O", 0.1355, 0.9327, 0.858], ["O", 0.6649, 0.3383, 0.6558], ["O", 0.1895, 0.7336, 0.8611], ["Al", 0.993, 0.3227, 0.6739], ["Al", 0.9667, 0.8884, 0.8406], ["O", 0.8604, 0.5212, 0.7691], ["Al", 0.5308, 0.0763, 0.718], ["Al", 0.8583, 0.6051, 0.8064], ["Al", 0.4154, 0.0792, 0.7793], ["O", 0.3294, 0.2003, 0.9636], ["O", 0.1479, 0.3363, 0.963], ["Al", 0.0554, 0.6404, 0.7712], ["O", 0.7181, 0.9504, 0.7979], ["O", 0.1533, 0.3443, 0.6538], ["Al", 0.7447, 0.7541, 0.6769], ["O", 0.1848, 0.817, 0.9643], ["O", 0.1798, 0.1096, 0.7077], ["Al", 0.358, 0.7763, 0.743], ["O", 0.0483, 0.451, 0.7049], ["O", 0.4819, 0.9697, 0.9642], ["O", 0.184, 0.6025, 0.7565], ["O", 0.3466, 0.6921, 0.653], ["Al", 0.2263, 0.5057, 0.9364], ["O", 0.4125, 0.3601, 0.8198], ["O", 0.6037, 0.6668, 0.703], ["Al", 0.9916, 0.5111, 0.9219], ["Al", 0.577, 0.4311, 0.8434], ["Al", 0.962, 0.8572, 0.7658], ["Al", 0.6617, 0.7162, 0.8734], ["Al", 0.6089, 0.771, 0.7826], ["O", 0.8164, 0.3605, 0.9085], ["Al", 0.7542, 0.3355, 0.758], ["O", 0.0332, 0.6093, 0.8111], ["O", 0.6871, 0.857, 0.6524], ["O", 0.3131, 0.1642, 0.6497], ["Al", 0.853, 0.7142, 0.9244], ["Pr", 0.0745, 0.2587, 0.8705], ["O", 0.3316, 0.9568, 0.8076], ["Al", 0.5743, 0.9795, 0.8828], ["O", 0.8105, 0.14, 0.9628], ["O", 0.1836, 0.8272, 0.6539], ["O", 0.6389, 0.0076, 0.7044], ["O", 0.9886, 0.4747, 0.9618], ["Al", 0.1127, 0.5644, 0.8424], ["O", 0.0574, 0.7788, 0.7493], ["O", 0.2978, 0.7537, 0.7057], ["O", 0.8189, 0.7396, 0.8565], ["Al", 0.5056, 0.3664, 0.7843], ["O", 0.6588, 0.2652, 0.7219], ["O", 0.5925, 0.2473, 0.7811], ["Al", 0.9748, 0.2384, 0.9414]]}, "definitions": "The barrier for holes is the channel's valence edge less the insulator's, and that for electrons is the insulator's conduction edge less the channel's. By our own rule, the glass's valence edge passes over one filled level for every 20 anions, which in oxides usually puts it 0.2 to 0.7 eV under the highest, and with nitrogen can put it further. Its conduction edge passes over up to as many empty levels that are spread over fewer than ten atoms.", "run_times": ["r²SCAN and HSE06 on the channel's crystal in our DFT code (8 atoms): 8 s on 16 vCPUs (Intel Xeon).", "melt, quench and vibrations of the glass with PET-MAD, 6 runs (120 atoms): 2,309 to 3,077 s each on 4 vCPUs (AMD EPYC).", "r²SCAN relaxation of the glass in our DFT code, 6 runs (120 atoms): 86 to 641 s each on 16 vCPUs (AMD EPYC, Intel Xeon).", "levels of the glass in our DFT code, once with HSE06 and twice with dielectric-dependent PBE0, 6 runs (120 atoms): 146 to 392 s each on 16 vCPUs (AMD EPYC, Intel Xeon).", "melt and quench of the insulator on the channel with PET-MAD, 10 runs (290 atoms): 682 to 1,990 s each on 16 vCPUs (AMD EPYC, Intel Xeon).", "r²SCAN relaxation of the stack in our DFT code, 10 runs (386 atoms): 260 to 548 s each on 16 vCPUs (Intel Xeon)."]}